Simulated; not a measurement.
{"formula": "Cs3WF7", "space_group": "P4/mbm", "property": "effective masses", "method": {"name": "r²SCAN+U without spin–orbit coupling or phonons, as the bare bands' conductivity masses, averaged over each edge's carriers at 300 K", "program": "The DFT code and BoltzTraP2 26.3.1"}, "notes": ["A carrier's mass is the harmonic mean over directions.", "The distance to the next band is the least at one k-point, among the states within 0.1 eV of the edge.", "A density-of-states mass is that of one band with both spins which would hold as many carriers.", "Spin–orbit coupling on its heavy atoms can change the masses markedly.", "The moments are held in their order, which a real crystal may have lost at 300 K. Another order, even of nearly the same energy, can halve or double a heavy mass.", "Values are capped at 50 mₑ. A heavier mass is only rough, and the interpolation's noise can make it far too light.", "These masses can depend strongly on the U, and with the same U two codes differed by a quarter in one of our tests. Real carriers in such a crystal may hop as small polarons, which are left out.", "The remaining notes are on the crystal's structure and ground state.", "The gap in r²SCAN+U may be too narrow, but a U on Mo or W can also open a gap in a crystal that is really a metal.", "The magnetic orders were compared without spin–orbit coupling, which is strong on W, and can change which is lowest.", "r²SCAN+U can choose the wrong magnetic order, or give one to a crystal that really has none."], "caution": "Some of these results are doubtful; see the notes after them.", "structure": {"cell": {"a": 8.414, "c": 6.552}, "sites": [["Cs", "2a", 0, 0, 0], ["Cs", "4h", 0.1913, 0.6913, 0.5], ["W", "2d", 0, 0.5, 0], ["F", "2b", 0, 0, 0.5], ["F", "4g", 0.1645, 0.6645, 0], ["F", "8k", 0.39, 0.89, 0.2282]], "relaxed_in": "r²SCAN+U (U = 3 eV on W)", "starting_structure": "a calculated one from the Alexandria database"}, "values": {"electron_mass_mₑ": "over 50", "electron_masses_by_direction_mₑ": {"in the ab plane": "over 50", "along c": "over 50"}, "electron_density_of_states_mass_mₑ": 23, "effective_density_of_conduction_states_at_300_K_per_cm3": 2.7e+21, "conduction_bottom_at": "Z", "distance_to_the_next_conduction_band_of_its_spin_eV": 0.0, "distance_to_the_conduction_bottom_of_the_other_spin_eV": 0.95, "hole_mass_mₑ": 42, "hole_masses_by_direction_mₑ": {"in the ab plane": "over 50", "along c": 16}, "hole_density_of_states_mass_mₑ": 17, "effective_density_of_valence_states_at_300_K_per_cm3": 1.7e+21, "valence_top_at": "Z", "distance_to_the_next_valence_band_of_its_spin_eV": 0.0, "distance_to_the_valence_top_of_the_other_spin_eV": 1.54}, "ground_state": {"method": "r²SCAN+U", "program": "dft", "energy_above_hull_meV_per_atom": 4, "magnetic_order": "ferromagnetic", "kind_of_order_is_decided_in_this_method": false}, "notes_on_the_results": {"notes": ["Electrons, whose edge lies at Z: 460 mₑ in the ab plane and 210 along c, with a harmonic mean of 330. Their density-of-states mass, that of one band with both spins which would hold as many carriers as all their valleys do, is 22.7 mₑ. Two bands of one spin meet at the edge, to within 5 meV. The other spin's edge lies about 0.95 eV higher.", "Holes, whose edge lies at Z: 290 mₑ in the ab plane and 15.6 along c, with a harmonic mean of 42.3. Their density-of-states mass, that of one band with both spins which would hold as many carriers as all their valleys do, is 16.6 mₑ. At the edge's own wavevector, the next band of its spin lies 0.02 eV lower. Among the states within 0.1 eV of the edge, that vertical distance falls to zero. The other spin's edge lies about 1.54 eV lower.", "The remaining notes are on the crystal's structure and ground state.", "The magnetic order is undecided, since the lowest states are too close to rank with confidence."], "on_the_method": {"known_error": "We have no test on magnets or on bands as narrow as its electrons' and holes', whose masses depend strongly on the functional and the U, and whose real carriers often hop as small polarons."}}, "run_times": {"this_property": ["r²SCAN+U single point with band energies, 4 runs (22 atoms, 96 k-points, spin-polarised): from 14 s (bands at 24 k-points) to 56 s (bands at 320 k-points) on 16 vCPUs (AMD EPYC), summing to 2.3 min.", "BoltzTraP2, band interpolation and Boltzmann transport (22 atoms, 6 bands, 24 irreducible k-points): 3 s on 4 vCPUs (AMD EPYC).", "Together these used 38 vCPU-minutes."]}}